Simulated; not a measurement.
{"material": "amorphous SiO₂/largely crystalline HfO₂ with an oxide layer of 50% Ga and 50% In, at 10.9×10¹⁴ cations/cm²", "family": "thinner and thicker dipole layers between amorphous silica and largely crystalline hafnia", "design": {"dopant": "In", "codopant": "Ga", "share": 50, "cations": 12}, "added_cations_1e14_per_cm2": {"Ga": 5.44, "In": 5.44}, "method": "Learned potentials made this structure. NEP89 quenched the two films, and PET-MAD relaxed them, and then, with every mass set to 25 u, melted the middle of the stack at 5000 K, held it at 3200 K for 4.5 ps, cooled it to 1400 K in 9 ps and then to 100 K, and relaxed it. r²SCAN at 500 eV (PAW, Γ point, dipole correction) then relaxed it for up to 12 steps, towards 0.12 eV/Å. Atoms tagged 0 stayed where the potentials put them, and those tagged 2 moved as one body. The undoped stacks' and crystalline oxides' values were calculated beforehand in the DFT code, with the same PAW files. A threshold shift is the vacuum step of a blank, which is the same stack with a layer of HfO₂, less this stack's. The blank's layer has as many cations as this one. What HSE06 adds to the blank is taken from a blank with eight. No cell was tested for whether bonds still join the silica to the hafnia.", "check_against_measurements": "At this dose the method failed its check. With La, Al and Y, mean shifts from the blank were 0.37 V off, where predicting no shift gives 0.29, though the three came out in the measured order. From the stack with no layer, which wasn't the check's zero, they were 0.20 V off. The measured values were interpolated or scaled from other doses, and the other elements and quantities are unchecked at this one. No measured shift was compared for Ga. No measured shift was compared for In.", "limits": "There is no silicon channel, gate metal or fixed charge, and the layer was put at the interface by hand. The potentials have no explicit long-range electrostatics. PET-MAD's energies favour large dipoles more than r²SCAN's do, so it probably exaggerates differences between layers. The slab's free faces can set its gap. The melt's height is fixed by an assumed volume for each oxide, which the added thickness mostly repeats.", "note": "This is one small glass. Its step scatters from glass to glass by 0.6 to 1.2 V, depending on the layer, so only the mean of many is a prediction. A state's shares are as the DFT code divides it among the atoms, and another division would give other shares.", "zero_of_the_shifts": "The blank only adds HfO₂ to HfO₂, which should shift nothing, yet its vacuum step lies 0.41 ± 0.05 V from that of the stack with no layer, for an unknown cause. So the zero of these shifts is unsure by about that much, and those from the blank were mostly more negative than the measured ones. This layer's mean shift is negative from the blank and positive from the stack with no layer, so the calculation doesn't show which way it moves a threshold.", "threshold_shift_of_all_cells_V": {"mean": -0.045, "standard_error": 0.074, "cells": 126, "mean_from_the_stack_with_no_layer": 0.359}, "r2SCAN": {"vacuum_step_hafnia_less_silica_eV": -1.464, "slab_gap_eV": 3.213, "highest_filled_state_shares": {"Si": 0.0, "O": 0.94, "Hf": 0.01, "In": 0.0, "Ga": 0.05}, "lowest_empty_state_shares": {"Si": 0.02, "O": 0.58, "Hf": 0.04, "In": 0.27, "Ga": 0.09}, "threshold_shift_V": -0.141, "largest_force_left_eV_per_angstrom": 0.057, "dopants": {"Ga": {"effective_coordination_number": 4.07, "oxygen_bond_angstrom": 1.866, "share_of_its_oxygens_on_Si": 0.2, "share_of_its_oxygens_on_Hf": 0.5}, "In": {"effective_coordination_number": 4.78, "oxygen_bond_angstrom": 2.114, "share_of_its_oxygens_on_Si": 0.2, "share_of_its_oxygens_on_Hf": 0.6}}, "Si_O_Si_bridges": 44, "oxygens_on_one_Si": 8, "O_O_bonds": 0}, "structure_from_the_learned_potentials": {"cell_angstrom": [10.5, 10.5, 30.0], "elements": "Si Si Si O Si O Si O O O O Si Si Si Si O O Si O Si Si O O Si O Si O O Si O O Si O Si O Si Si O Si Si Si O O O O O O O O Si O O O O Si O O O O O O O O O O O O O O O O O O Hf Hf O O O O O O O O O Hf O O O O O O O O Hf O O O Hf O Hf O O Hf O Hf Hf Hf O O O Hf O O Hf Hf O O Hf O O Hf Hf O O O Hf Hf O O Hf Hf O Hf O O O O Hf Hf O O Hf O O In O O O In O O O Ga In O O Ga Ga O O O O O In Ga O O In O Ga O Ga In O", "tags": "101111000111011101011101101001101000010001110000010101001001000001010111211112112111222122212111221211221122222222112222112121111211212112121221111111111111111111111111111111", "positions_angstrom": [[3.557, 5.427, 11.148], [4.583, 10.281, 6.238], [6.084, 6.687, 11.395], [0.854, 8.34, 13.17], [0.288, 9.192, 11.928], [8.411, 3.968, 10.163], [7.96, 3.932, 8.624], [3.571, 0.845, 5.481], [2.392, 4.998, 7.743], [1.725, 2.327, 12.217], [5.847, 6.804, 9.798], [7.617, 9.208, 12.613], [2.43, 1.911, 5.998], [2.455, 1.096, 11.444], [4.984, 2.623, 10.676], [2.688, 0.858, 9.851], [4.439, 0.126, 7.841], [2.141, 3.657, 13.043], [9.932, 1.533, 7.497], [8.536, 5.208, 11.189], [7.781, 1.376, 11.392], [4.571, 6.41, 12.021], [4.771, 2.489, 9.019], [1.103, 7.254, 14.322], [4.523, 4.147, 10.889], [3.667, 1.329, 8.643], [3.108, 6.281, 9.864], [2.744, 3.464, 5.569], [8.448, 7.494, 6.795], [9.22, 9.396, 12.352], [1.416, 10.382, 11.803], [3.612, 7.319, 6.526], [2.255, 4.823, 11.906], [7.721, 10.218, 6.057], [0.664, 5.128, 5.877], [2.115, 6.365, 8.574], [6.062, 6.389, 8.264], [8.614, 1.957, 12.655], [2.249, 4.91, 6.118], [8.604, 1.15, 8.35], [9.87, 1.815, 5.893], [4.089, 1.591, 11.68], [0.17, 8.508, 10.446], [8.847, 6.577, 10.355], [9.361, 3.34, 5.556], [0.924, 1.578, 5.428], [7.606, 2.42, 8.166], [9.434, 7.773, 8.073], [8.337, 8.736, 5.755], [9.996, 7.344, 9.528], [4.711, 6.505, 7.404], [1.333, 7.76, 15.874], [7.852, 10.403, 7.67], [6.998, 0.062, 11.984], [9.651, 4.77, 6.299], [9.295, 4.494, 7.872], [0.653, 6.293, 9.187], [6.132, 10.405, 5.712], [3.072, 6.178, 5.469], [7.052, 5.454, 11.807], [4.128, 8.732, 5.939], [7.008, 7.414, 7.489], [8.808, 6.131, 5.965], [6.715, 4.896, 8.254], [2.352, 7.602, 7.535], [4.856, 0.039, 19.103], [8.712, 0.802, 5.314], [2.341, 6.411, 13.856], [2.51, 1.845, 7.625], [8.659, 0.999, 10.009], [5.573, 4.804, 17.259], [1.037, 3.835, 14.302], [8.738, 1.746, 24.613], [3.204, 7.088, 20.504], [8.707, 0.093, 20.517], [5.98, 5.932, 14.519], [3.216, 0.409, 14.597], [8.707, 3.497, 22.658], [10.201, 3.393, 19.204], [3.592, 3.628, 13.797], [1.053, 8.732, 24.686], [9.807, 6.894, 19.024], [7.466, 8.888, 20.506], [0.221, 5.132, 17.174], [4.862, 5.234, 23.143], [8.741, 8.739, 24.622], [8.705, 10.486, 22.666], [2.371, 4.029, 18.671], [5.982, 3.488, 22.846], [3.492, 1.739, 24.625], [8.71, 6.996, 22.657], [1.138, 2.162, 17.051], [0.737, 6.991, 22.857], [8.654, 3.434, 20.584], [2.299, 9.536, 17.754], [4.743, 3.299, 19.151], [3.493, 8.73, 24.613], [7.451, 6.988, 24.239], [4.592, 1.733, 21.055], [10.118, 5.243, 23.144], [8.785, 3.707, 15.047], [7.257, 8.928, 14.171], [7.446, 3.492, 24.239], [3.458, 6.968, 22.665], [6.072, 5.074, 19.326], [3.433, 10.476, 20.558], [10.118, 8.738, 23.156], [3.452, 10.491, 22.668], [3.453, 3.479, 22.659], [3.491, 5.226, 24.619], [10.118, 1.74, 23.151], [1.051, 1.74, 24.681], [1.048, 5.24, 24.677], [7.449, 10.49, 24.247], [0.658, 5.224, 19.282], [7.424, 5.161, 20.85], [0.73, 3.49, 22.86], [2.202, 10.486, 24.256], [6.302, 8.736, 24.67], [0.731, 10.487, 22.873], [3.232, 3.524, 20.497], [6.445, 7.747, 15.523], [6.297, 5.239, 24.668], [1.769, 7.015, 18.762], [8.738, 5.247, 24.61], [8.402, 6.994, 20.53], [2.935, 7.723, 17.177], [9.893, 5.231, 20.978], [4.1, 2.143, 16.661], [2.201, 6.982, 24.25], [0.461, 8.758, 19.117], [2.093, 8.915, 20.448], [4.861, 1.74, 23.149], [10.38, 0.211, 19.147], [6.299, 1.745, 24.672], [9.852, 1.754, 21.11], [4.414, 7.65, 15.867], [4.869, 8.734, 23.146], [6.088, 1.696, 19.443], [5.977, 10.489, 22.862], [4.568, 8.688, 21.032], [2.202, 3.486, 24.248], [5.983, 6.984, 22.848], [4.621, 5.301, 20.826], [6.966, 4.517, 15.717], [7.665, 0.501, 18.69], [6.808, 8.032, 11.854], [6.424, 2.65, 14.726], [4.008, 5.668, 14.589], [2.086, 5.312, 20.789], [8.622, 0.738, 15.68], [7.275, 3.406, 19.017], [1.304, 3.93, 16.328], [2.544, 0.688, 16.49], [2.935, 4.91, 16.291], [4.276, 7.32, 18.755], [9.868, 4.694, 13.977], [8.255, 10.176, 17.068], [6.974, 6.822, 19.036], [7.337, 1.664, 20.944], [10.198, 6.412, 14.586], [9.646, 8.919, 17.419], [2.226, 1.656, 20.018], [9.747, 6.939, 16.694], [0.699, 1.869, 18.934], [9.912, 8.741, 20.9], [9.676, 4.888, 12.235], [4.576, 1.882, 14.536], [6.516, 2.347, 11.014], [8.174, 1.964, 14.456], [6.727, 9.031, 17.061], [3.954, 3.804, 17.435], [5.954, 8.697, 19.059], [7.82, 6.455, 16.217]]}, "structure_after_r2SCAN": {"cell_angstrom": [10.5, 10.5, 30.0], "elements": "Si Si Si O Si O Si O O O O Si Si Si Si O O Si O Si Si O O Si O Si O O Si O O Si O Si O Si Si O Si Si Si O O O O O O O O Si O O O O Si O O O O O O O O O O O O O O O O O O Hf Hf O O O O O O O O O Hf O O O O O O O O Hf O O O Hf O Hf O O Hf O Hf Hf Hf O O O Hf O O Hf Hf O O Hf O O Hf Hf O O O Hf Hf O O Hf Hf O Hf O O O O Hf Hf O O Hf O O In O O O In O O O Ga In O O Ga Ga O O O O O In Ga O O In O Ga O Ga In O", "tags": "101111000111011101011101101001101000010001110000010101001001000001010111211112112111222122212111221211221122222222112222112121111211212112121221111111111111111111111111111111", "positions_angstrom": [[3.639, 5.538, 11.074], [4.583, 10.281, 6.238], [6.188, 6.772, 11.378], [0.906, 8.57, 13.06], [0.327, 9.368, 11.802], [8.451, 4.037, 10.151], [7.96, 3.932, 8.624], [3.571, 0.845, 5.481], [2.392, 4.998, 7.743], [1.833, 2.509, 12.217], [5.9, 6.839, 9.792], [7.68, 9.356, 12.503], [2.43, 1.911, 5.998], [2.51, 1.244, 11.457], [5.022, 2.713, 10.634], [2.738, 0.902, 9.886], [4.439, 0.126, 7.841], [2.303, 3.854, 12.982], [9.932, 1.533, 7.497], [8.622, 5.283, 11.161], [7.817, 1.494, 11.338], [4.664, 6.484, 11.987], [4.771, 2.489, 9.019], [1.288, 7.515, 14.188], [4.58, 4.252, 10.79], [3.667, 1.329, 8.643], [3.174, 6.392, 9.807], [2.744, 3.464, 5.569], [8.448, 7.494, 6.795], [9.251, 9.553, 12.153], [1.384, 10.608, 11.764], [3.612, 7.319, 6.526], [2.316, 4.986, 11.819], [7.721, 10.218, 6.057], [0.664, 5.128, 5.877], [2.115, 6.365, 8.574], [6.062, 6.389, 8.264], [8.714, 2.1, 12.524], [2.249, 4.91, 6.118], [8.604, 1.15, 8.35], [9.87, 1.815, 5.893], [4.15, 1.721, 11.68], [0.262, 8.621, 10.344], [8.899, 6.686, 10.376], [9.361, 3.34, 5.556], [0.924, 1.578, 5.428], [7.606, 2.42, 8.166], [9.434, 7.773, 8.073], [8.337, 8.736, 5.755], [10.047, 7.411, 9.515], [4.711, 6.505, 7.404], [1.563, 8.06, 15.715], [7.852, 10.403, 7.67], [6.999, 0.212, 11.95], [9.651, 4.77, 6.299], [9.295, 4.494, 7.872], [0.672, 6.308, 9.224], [6.132, 10.405, 5.712], [3.072, 6.178, 5.469], [7.152, 5.548, 11.809], [4.128, 8.732, 5.939], [7.008, 7.414, 7.489], [8.808, 6.131, 5.965], [6.715, 4.896, 8.254], [2.352, 7.602, 7.535], [5.189, 0.5, 18.882], [8.712, 0.802, 5.314], [2.522, 6.708, 13.663], [2.51, 1.845, 7.625], [8.684, 1.031, 9.99], [5.847, 5.231, 17.068], [1.257, 4.096, 14.257], [9.141, 2.2, 24.397], [3.566, 7.528, 20.294], [9.082, 0.518, 20.306], [6.226, 6.227, 14.367], [3.411, 0.738, 14.438], [9.11, 3.95, 22.442], [10.534, 3.836, 19.015], [3.787, 3.899, 13.652], [1.456, 9.186, 24.47], [10.152, 7.308, 18.833], [7.845, 9.33, 20.315], [0.542, 5.532, 17.035], [5.265, 5.688, 22.927], [9.144, 9.192, 24.406], [9.108, 10.939, 22.45], [2.705, 4.451, 18.499], [6.385, 3.941, 22.63], [3.895, 2.192, 24.409], [9.113, 7.45, 22.441], [1.429, 2.556, 16.941], [1.14, 7.444, 22.641], [8.998, 3.875, 20.374], [2.574, 9.879, 17.521], [5.087, 3.718, 18.936], [3.896, 9.183, 24.397], [7.854, 7.441, 24.023], [4.991, 2.179, 20.848], [10.521, 5.696, 22.928], [9.01, 3.95, 14.94], [7.469, 9.125, 14.082], [7.849, 3.946, 24.023], [3.861, 7.422, 22.449], [6.423, 5.523, 19.104], [3.795, 10.931, 20.356], [10.521, 9.191, 22.94], [3.855, 10.945, 22.452], [3.856, 3.932, 22.443], [3.894, 5.679, 24.403], [10.521, 2.194, 22.935], [1.454, 2.194, 24.465], [1.451, 5.694, 24.461], [7.852, 10.943, 24.031], [1.016, 5.657, 19.117], [7.788, 5.589, 20.627], [1.133, 3.944, 22.644], [2.605, 10.939, 24.04], [6.705, 9.189, 24.454], [1.134, 10.941, 22.657], [3.609, 3.969, 20.307], [6.678, 8.001, 15.453], [6.7, 5.692, 24.452], [2.115, 7.421, 18.605], [9.141, 5.7, 24.394], [8.764, 7.432, 20.336], [3.22, 8.059, 16.956], [10.262, 5.682, 20.788], [4.326, 2.543, 16.451], [2.604, 7.435, 24.034], [0.822, 9.18, 18.89], [2.482, 9.366, 20.218], [5.264, 2.193, 22.933], [10.74, 0.625, 18.93], [6.702, 2.198, 24.456], [10.261, 2.191, 20.877], [4.642, 7.99, 15.611], [5.272, 9.187, 22.93], [6.452, 2.14, 19.242], [6.38, 10.942, 22.646], [4.957, 9.132, 20.808], [2.605, 3.94, 24.032], [6.386, 7.438, 22.632], [4.999, 5.743, 20.608], [7.212, 4.811, 15.543], [7.998, 0.901, 18.494], [6.84, 8.161, 11.808], [6.649, 2.931, 14.594], [4.237, 5.993, 14.336], [2.464, 5.745, 20.615], [8.896, 1.001, 15.474], [7.622, 3.841, 18.79], [1.601, 4.306, 16.217], [2.777, 1.079, 16.329], [3.214, 5.315, 16.112], [4.612, 7.741, 18.527], [10.098, 4.947, 13.903], [8.532, 10.511, 16.898], [7.316, 7.275, 18.866], [7.734, 2.116, 20.727], [10.404, 6.657, 14.474], [9.929, 9.298, 17.252], [2.588, 2.096, 19.858], [9.987, 7.294, 16.566], [1.022, 2.301, 18.83], [10.3, 9.18, 20.692], [9.798, 4.972, 12.168], [4.813, 2.17, 14.347], [6.561, 2.476, 10.967], [8.378, 2.24, 14.316], [6.992, 9.393, 16.896], [4.251, 4.203, 17.242], [6.277, 9.144, 18.902], [8.082, 6.726, 16.112]]}, "run_times": ["melt and quench of 2 cells with the learned potential PET-MAD, 64 runs (174 atoms): 2,272 to 5,808 s each on 4 vCPUs (AMD EPYC, Intel Xeon).", "r²SCAN relaxation, 127 runs (174 atoms): 98 to 1,355 s each on 16 vCPUs (AMD EPYC, Intel Xeon).", "HSE06 single point, 4 runs (174 atoms): 565 to 763 s each on 16 vCPUs (AMD EPYC)."]}